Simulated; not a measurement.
{"step": "CH3N(CH)CH2* → CH3N(CH)CH* + H*", "face": "Mo(110)", "about": "Part of a network of reactions for the thermal atomic layer deposition of Mo on itself. The slab was cut from the crystal at rev-vdW-DF2's lattice (a = 3.149 Å), and is 6.7 Å thick, with its lowest 50% of atoms held. In rev-vdW-DF2's tests of this slab with Cl, CO and an adatom, a finer k-mesh than the energies' moved an energy of adsorption by up to 0.03 eV (1.5%), a wider cell (where the site was the same) by 0.02 eV (0.8%), and more held layers by 0.02 eV (0.9%), where the percentages are of those energies' mean size. ", "method": "Plane-wave PAW DFT in our DFT code. rev-vdW-DF2 made the structures and vibrations, from starts that learned potentials proposed, and r²SCAN+rVV10, optB88-vdW and RPBE are single points on those structures. optB88-vdW is close kin to rev-vdW-DF2, so their agreement shows little, and RPBE has no dispersion, so it binds large fragments too weakly. A star marks what is adsorbed. Each fragment is alone in its cell on a clean face, where a film that grows is crowded and rough. Energies are electronic, with no zero-point energy unless they say so. The slab is Mo64, with its lowest 32 atoms held, in a cell of 1.12 nm² by 25 Å, with a dipole correction. Its k-mesh is 2×2 shifted for structures and 3×3 for energies, which are extrapolated from a Gaussian smearing of 0.2 eV. Each energy had a search for lower electronic states. rev-vdW-DF2's also tested for a magnet, and the other methods have spin only where it found one. Wavenumbers are with the slab held still, so by the reduced mass the stretch of a bond to one of its atoms is too low, by up to about half where that atom is much the lighter. Reactants and products are each at their lowest found, and apart, from runs that aren't among those timed here. Atoms count as bonded within 1.22 times the sum of their covalent radii plus 0.1 Å, and hollows of different stacking aren't told apart.", "search": "The learned potential PET-MAD began 18 scans and 40 guesses with the bonds half made, and refined the lowest, which it also tried at 24 other places. Another learned potential climbed from 32 copies of the lowest tops. DFT tried 3 of the lowest paths, and a lower one may exist. Moves between sites and conformers are taken to be faster than the step. One calculator jumped between all these structures, which is the likely cause of any warning on its trajectory's energy.", "known_errors": ["Against 15 barriers of small molecules on Ru, Rh, Ir and NiAl, derived from measurements (three are those of functionals that match molecular beams, one of them RPBE), the mean absolute error was 0.41 eV (46% of the mean size) in rev-vdW-DF2, 0.50 (55%) in r²SCAN+rVV10, 0.35 (39%) in optB88-vdW and 0.16 (18%) in RPBE. On average rev-vdW-DF2 put the 7 from the gas 0.56 eV (77%) too low, the 5 splittings on the surface 0.29 eV (31%) too low and the 3 recombinations 0.28 eV (22%) too high. In rev-vdW-DF2, 29 differences between them of over 0.2 eV (0.87 on average) were 58% off, and 86% had the right sign. So rev-vdW-DF2 missed our pass mark (0.2 eV and 25%, with differences under 50% off and 85% right in sign). RPBE met it. Trends between faces are barely tested. No measured case had a halogen, a precursor or a large ligand, or was on Mo or a silicide.", "A random 162 steps were searched again on PET-MAD alone, about three times as hard and from another seed. In rev-vdW-DF2 its top was over 0.1 eV lower (about 14% of a typical barrier) in 24, and that much higher in 11. Only 10 of the lower ones were converged saddles that lead to the products, and those were at most 0.5 eV lower.", "As a test of the program alone, VASP made r²SCAN+rVV10 single points on the same structures for 1099 steps of smaller fragments without spin. Its barriers differed from our DFT code's by a mean 0.004 eV (0.6% of their mean size), and by at most 0.03."], "outcome": "The top is a saddle that was converged on DFT's forces, with a negative curvature along its mode. DFT relaxations from its two sides gave the structures before and after it. Those could stop at 0.05 eV/Å, so either may be a shelf and no true minimum.", "top_above_the_reactants_eV": {"rev-vdW-DF2": 0.49, "r²SCAN+rVV10": 0.5, "optB88-vdW": 0.56, "RPBE": 0.53, "range": "0.07 eV, 13% of their mean size (0.07 eV without RPBE)"}, "reaction_energy_eV": {"rev-vdW-DF2": -0.37, "r²SCAN+rVV10": -0.41, "optB88-vdW": -0.34, "RPBE": -0.35, "range": "0.07 eV, 19% of their mean size (0.07 eV without RPBE)", "signs": "agree"}, "rates": {"about": "By transition-state theory, at kT/h over the highest in free energy of the top and the two sides, with no tunnelling, diffusion or count of equivalent paths. Where two fragments meet, a constant is per site, and is to be multiplied by both coverages. The adsorbate's atoms vibrate harmonically on a rigid slab, with imaginary modes and those under 50 cm⁻¹ raised to that, which understates the entropy of what is loosely bound.", "°C": [200, 300, 400], "forward": {"rev-vdW-DF2_zero_point_change_to_the_top_eV": -0.14, "rev-vdW-DF2_prefactor_over_the_top_at_300_°C_per_s": "7.4e+12", "log10_rate_constant_per_s": {"rev-vdW-DF2": [9.0, 9.7, 10.3], "r²SCAN+rVV10": [8.9, 9.7, 10.2], "optB88-vdW": [8.3, 9.2, 9.8], "RPBE": [8.7, 9.5, 10.0], "range": [0.7, 0.5, 0.5], "range_without_RPBE": [0.7, 0.5, 0.5]}}, "backward": {"rev-vdW-DF2_zero_point_change_to_the_top_eV": -0.03, "rev-vdW-DF2_prefactor_over_the_top_at_300_°C_per_s": "1.1e+13", "log10_rate_constant_per_s": {"rev-vdW-DF2": [4.1, 5.7, 6.8], "r²SCAN+rVV10": [3.5, 5.2, 6.4], "optB88-vdW": [3.6, 5.3, 6.5], "RPBE": [3.9, 5.5, 6.7], "range": [0.6, 0.5, 0.4], "range_without_RPBE": [0.6, 0.5, 0.4]}}}, "in_rev-vdW-DF2": {"apart": {"CH3N(CH)CH2*": "C to 2 Mo; N to 1 Mo; C to 3 Mo", "CH3N(CH)CH*": "C to 3 Mo; N to 1 Mo; C to 2 Mo", "H*": "H to 3 Mo"}, "along_the_path": {"before": {"eV_against_the_top_on_the_structures_mesh": -0.48, "parting_C4–H6_Å": 1.14, "bonded": "C to 2 Mo; N to 1 Mo; C to 3 Mo"}, "top": {"eV_against_the_top_on_the_structures_mesh": 0.0, "parting_C4–H6_Å": 1.52, "bonded": "C to 3 Mo (×2); N to 1 Mo; H to 1 Mo"}, "after": {"eV_against_the_top_on_the_structures_mesh": -0.86, "parting_C4–H6_Å": 2.72, "bonded": "C to 3 Mo (×2); N to 1 Mo; H to 3 Mo"}}, "at_the_top": {"bonds_to_the_slab_Å": {"C1–Mo(s)": [2.14, 2.25, 2.52], "N3–Mo(s)": [2.18], "C4–Mo(s)": [2.19, 2.38, 2.43], "H6–Mo(s)": [1.83]}, "own_bonds_Å": {"C1–N3": 1.44, "N3–C4": 1.43, "N3–C7": 1.47}, "bader_charge_e": -1.17, "bader_charges_e": {"C1": -0.28, "N3": -1.07, "C4": -0.17, "C7": 0.32}, "work_function_eV": {"clean": 4.84, "with_it": 4.05}, "d_band_centre_of_the_bonded_atoms_when_clean_eV": -0.21, "largest_move_of_a_slab_atom_Å": 0.16, "wavenumbers_cm-1": "1036i 121 141 188 245 268 329 350 432 544 599 658 676 766 805 957 1073 1092 1097 1248 1262 1396 1431 1432 1638 2833 2850 2934 3018 3044", "structure_Å": "C1 0.00 0.00 1.60; H2 0.86 0.31 2.23; N3 -1.21 0.56 2.14; C4 -2.45 0.03 1.65; H5 -3.26 0.36 2.33; H6 -1.95 -1.41 1.65; C7 -1.18 1.38 3.36; H8 -1.17 0.72 4.24; H9 -2.07 2.02 3.39; H10 -0.28 2.01 3.35; Mo(s) -1.12 1.19 0.06; Mo(s) -0.09 -1.53 0.11; Mo(s) 1.64 1.07 0.02; Mo(s) -3.87 1.14 0.02; Mo(s) -2.87 -1.43 0.07"}}, "run_times": ["a search for a fragment's poses with the learned potential PET-MAD (74 atoms): 372 s on 16 vCPUs (AMD EPYC).", "a search for a step's saddles with the learned potential PET-MAD (74 atoms): 412 s on 16 vCPUs (Intel Xeon).", "rev-vdW-DF2 search for a saddle and its ends in our DFT code, with the learned potential PET-MAD choosing the steps (74 atoms): 683 s on 16 vCPUs (AMD EPYC).", "rev-vdW-DF2 relaxation of a slab in our DFT code (64 atoms): 29 s on 16 vCPUs (AMD EPYC).", "rev-vdW-DF2 single point on a slab in our DFT code, with a search for lower electronic states, 3 runs (64 to 74 atoms): 20 to 478 s each on 16 vCPUs (AMD EPYC, Intel Xeon).", "r²SCAN+rVV10 single point on a slab in our DFT code, with a search for lower electronic states, 2 runs (64 to 74 atoms): 166 to 171 s each on 16 vCPUs (AMD EPYC).", "optB88-vdW single point on a slab in our DFT code, with a search for lower electronic states, 2 runs (64 to 74 atoms): 41 to 51 s each on 16 vCPUs (AMD EPYC).", "RPBE single point on a slab in our DFT code, with a search for lower electronic states, 2 runs (64 to 74 atoms): 45 to 52 s each on 16 vCPUs (AMD EPYC, Intel Xeon).", "searches for saddles and their ends with a learned potential, and not DFT (74 atoms): 18 s on one shared H100.", "rev-vdW-DF2 force constants of an adsorbate by finite differences in our DFT code, 2 runs (74 atoms): 414 to 1,656 s each on 16 vCPUs (AMD EPYC, Intel Xeon)."]}